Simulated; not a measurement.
{"formula": "La3NbO7", "space_group": "Cmcm", "property": "orbital make-up of the electronic states", "method": {"name": "r²SCAN, with Löwdin's projections of the states", "program": "our DFT code", "known_error": "In our tests on 61 crystals, our DFT code and VASP agreed within 0.05 eV on a centre and 1 point on a share nine times in ten, but another choice of orbitals often changes a share by 10 to 60% of itself, and typically moves a centre by 0.1 eV, or by 0.3 for an early metal's d and 0.7 for a metal's p."}, "notes": ["Our DFT code projects the states on free atoms' orbitals, made orthogonal by Löwdin's method, and our own script averages over energy, so counts and shares are approximate.", "A shell's centre is the mean energy of the middle 80% of its filled states, over all its element's atoms, and its marks are the means around their 10% and 90% points. Its count includes its share of the bonds, so a formally empty shell has one too.", "What a shell has below the lowest energy that is counted, as in the 2s bands of N, O and F, is left out, so its count can be short.", "Energies are from the valence-band top, and states are counted down to −12 eV. A shell may have gaps between its marks, so its centre is a mean and needn't be a level. Weight in a distant band can pull a mark far out, and the centre too.", "The shares of the highest filled and the lowest empty state are means over any states that are degenerate with them. Those within 0.3 eV can differ, since a flatter band nearby can outweigh that state.", "The rest of the states lies in shells that aren't named, such as most elements' outer s, or in no orbital, as between the atoms. Most metals' empty p shells aren't projected on, so their neighbours' counts and shares take in part of that weight.", "The d shell of La is wide enough to take in part of the neighbours' states, so its weight in the filled states can be too high.", "The f shell of La is empty in the free atom, so its count is mixed in from other states, and its weight in the filled states depends much on the projection.", "r²SCAN puts the empty f levels of La too low, so their share of the lowest empty states can be too high.", "The remaining notes are on the crystal's structure and ground state.", "A measured crystal that otherwise matches it is reported with a distortion to a lower symmetry, which the calculated one lacks.", "In a wide-gap oxide of Ti, V, Nb, Ta, Mo or W, the gap in r²SCAN is typically 0 to 15% below the measured edge of absorption, by our tests."], "structure": {"cell": {"a": 11.194, "b": 7.56, "c": 7.785}, "sites": [["La", "4a", 0, 0, 0], ["La", "8g", 0.2257, 0.3004, 0.25], ["Nb", "4b", 0, 0.5, 0], ["O", "4c", 0, 0.435, 0.25], ["O", "8g", 0.1301, 0.0254, 0.25], ["O", "16h", 0.1244, 0.3149, 0.534]], "relaxed_in": "r²SCAN", "starting_structure": "a calculated one from the Materials Project"}, "values": {"filled_shells": {"La 5d": {"electrons_per_atom": 1.1, "centre_eV": -2.1, "lower_mark_eV": -3.5, "upper_mark_eV": -0.9}, "La 4f": {"electrons_per_atom": 0.2, "centre_eV": -1.08, "lower_mark_eV": -2.5, "upper_mark_eV": -0.4}, "Nb 4d": {"electrons_per_atom": 2.5, "centre_eV": -3.41, "lower_mark_eV": -4.5, "upper_mark_eV": -2.0}, "O 2p": {"electrons_per_atom": 4.8, "centre_eV": -1.67, "lower_mark_eV": -3.5, "upper_mark_eV": -0.5}}, "shares_within_0.3_eV_of_the_valence_band_top_percent": {"O 2p": 90, "La 4f": 4, "La 5d": 2, "the rest": 4}, "shares_within_0.3_eV_of_the_conduction_band_bottom_percent": {"Nb 4d": 69, "O 2p": 20, "La 4f": 5, "La 5d": 5, "the rest": 2}, "shares_of_the_highest_filled_state_percent": {"O 2p": 90, "La 4f": 5, "La 5d": 1, "the rest": 4}, "shares_of_the_lowest_empty_state_percent": {"Nb 4d": 73, "O 2p": 17, "La 4f": 6, "La 5d": 3, "the rest": 1}}, "ground_state": {"method": "r²SCAN", "program": "our DFT code", "energy_above_hull_meV_per_atom": 0, "magnetic_order": "none"}, "run_times": {"this_property": ["Our DFT code, r²SCAN single point with density of states (22 atoms, 4×4×4 k-mesh, 567-point k-mesh for the density of states): 39 s on 16 vCPUs (Intel Xeon)."]}}